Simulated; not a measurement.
{"formula": "RhPt6Ge", "space_group": "Fmmm", "property": "electric field gradients and quadrupole couplings", "method": {"name": "r²SCAN", "program": "dft", "known_error": "These runs use's own PAW data, which differ from the ground state's."}, "notes": ["The gradients are for atoms at rest. Vzz is the tensor's principal value of largest size. A coupling is the size of eQVzz/h, for the isotope's tabulated quadrupole moment Q (Stone, IAEA, INDC(NDS)-0833, 2021). A site's number counts its element's sites in the structure's order.", "Spin–orbit coupling is left out, which can move the gradients at and beside Pt. In our tests it moved some heavy elements' by next to nothing, and Bi's in Bi₂Se₃ by over half."], "caution": "Some of these results are doubtful; see the notes after them.", "values": {"sites": {"Rh": {"Vzz_1e21_V_per_m2": 6.63, "asymmetry": 0.3}, "Pt1": {"Vzz_1e21_V_per_m2": 1.11, "asymmetry": 0.97, "Vzz_axis": "along c (along its bonds to Ge and Rh)"}, "Pt2": {"Vzz_1e21_V_per_m2": -6.21, "asymmetry": 0.94, "Vzz_axis": "at 31° to its shortest bond (to Pt)"}, "Ge": {"Vzz_1e21_V_per_m2": 4.62, "asymmetry": 0.2, "isotope": "73Ge", "quadrupole_coupling_size_MHz": 21.9, "highest_NQR_line_MHz": 3.64}}}, "structure": {"cell": {"a": 5.442, "b": 7.465, "c": 11.896}, "sites": [["Rh", "4a", 0, 0, 0], ["Pt", "8i", 0, 0, 0.2446], ["Pt", "16j", 0.25, 0.25, 0.1201], ["Ge", "4b", 0, 0, 0.5]], "relaxed_in": "r²SCAN", "starting_structure": "a calculated one from the Alexandria database"}, "ground_state": {"method": "r²SCAN", "program": "dft", "energy_above_hull_meV_per_atom": 92, "magnetic_order": "none"}, "notes_on_the_results": {"notes": ["At Pt1, a coarser mesh of k-points changes the gradient by 24%.", "By Löwdin's projections in the DFT code, Pt1's d orbitals hold 8.98 electrons, and dxy + dx²−y² − (dxz + dyz)/2 − dz² is −0.09, with z along the axis of Vzz; Pt2's d orbitals hold 8.95 electrons, and dxy + dx²−y² − (dxz + dyz)/2 − dz² is +0.08, with z along the axis of Vzz. These counts move charge from anions to cations, so they compare only between sites with like neighbours, and to about 0.03 electron. A positive imbalance makes Vzz more positive, but uneven p orbitals, which aren't counted, often outweigh it.", "The gradient at Pt1 and Pt2 is what is left of large parts that cancel.", "At Rh and Ge, a coarser mesh of k-points may change the gradient by up to a quarter, or by 0.04 × 10²¹ V/m² where it is small.", "We haven't compared a gradient at Pt1 and Pt2 with measurement, so the known error doesn't cover it.", "Where the asymmetry is near 1, Vzz's sign and axis say little."]}, "run_times": {"this_property": ["r²SCAN single point with electric field gradients (8 atoms, 3,888 k-points): 92 s on 4 vCPUs (Intel Xeon).", "r²SCAN single point with electric field gradients on a coarser k-mesh as a check (8 atoms, 1,536 k-points): 91 s on 4 vCPUs (Intel Xeon).", "r²SCAN single point (8 atoms, 720 k-points): 34 s on 4 vCPUs (AMD EPYC).", "Together these used 14 vCPU-minutes."]}}